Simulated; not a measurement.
{"title": "On β-ZrF₄(100), one Zr atom takes 2 C₂H₅ in exchange for the surface's halide", "sort": "ligand exchange", "process": "A model of a step in thermal atomic layer etching. Materials and reagents are varied systematically, so this pair needn't be a known or workable etch.", "surface": "β-ZrF₄(100). The reacting atom is one of the top Zr atoms, chosen for its low coordination. It starts with 6 F as neighbours, of which 1 F is terminal.", "notation": "Each energy is that of its equation's right side less the left, so it's negative where energy is released. What isn't in square brackets is a gas.", "series": [{"series": "On fluorides and fluorinated surfaces, a metal atom takes 2 C₂H₅ in exchange for the surface's halide", "what_changes": "the surface", "here": "β-ZrF₄(100)"}, {"series": "On surfaces of ZrF₄, a metal atom takes 2 C₂H₅ in exchange for the surface's halide", "what_changes": "the face or the site", "here": "β-ZrF₄(100)"}, {"series": "On β-ZrF₄(100), one Zr atom takes 2 of an anionic ligand in exchange for the surface's halide", "what_changes": "the ligand", "here": "C₂H₅"}, {"series": "On β-ZrF₄(100), one Zr atom takes one C₂H₅ after another", "what_changes": "their number", "here": 2}], "method": {"slab": "The slab was cut from the crystal, at r²SCAN+rVV10's lattice, as a stoichiometric and nonpolar one whose ending the learned potential PET-MAD chose. Both its sides were relaxed in r²SCAN+rVV10 before its lowest atoms were held. For this record DFT relaxed all but the 54 held atoms of the slab's 160 (Zr₃₂F₁₂₈), in a periodic cell of 12.59 by 12.59 Å at 75° (1.54 nm²) that is 32.5 Å high.", "dft": "Plane-wave PAW DFT in our DFT code, with a cutoff of 570 eV (around which the plane waves fade out), the Γ point alone, Gaussian smearing of 0.02 eV and a dipole correction. Each gas is one molecule in a box, at the same cutoff. Structures were converged on r²SCAN+rVV10's own forces, to 0.03 eV/Å unless a doubt says otherwise, by our optimiser, in which a learned potential only chooses the next point. Each energy is then a single point with a search for lower electronic states, magnetic ones included. The values in HSE06-D3(BJ), rev-vdW-DF2, RPBE and ωB97M-V are such single points on r²SCAN+rVV10's structures, and not those methods' own minima or saddles. RPBE has no dispersion term, so can put a state that dispersion binds, as it does a large adsorbed molecule, far too high.", "search": "Each changed surface was searched with the potential PET-MAD-S 1.6, learned from r²SCAN without spin, with D3(BJ) added, in 144 to 528 relaxations from random starts, short hot dynamics, ligands placed anew and hops of anions. Only forms in which every ligand is whole and bonded to the reacting atom, and no other metal atom has moved by over 1.6 Å, were counted. Those counts include a deeper search, from new starts and with more moves of anions, for the surface with 2 C₂H₅ on its Zr atom and 2 F fewer and the surface without its Zr atom and 4 F. The vacancy was also searched without the limit on moves, which gained 0.1 eV at most. Molecules' shapes and spins were searched with the learned potential OrbMol-v2. DFT relaxed the lowest one or few of each, and its own lowest is given. A lower form may exist.", "crystal": "The bulk crystal is ZrF₄ in the space group C2/c, relaxed in r²SCAN+rVV10, with a 3×3×4 mesh of k-points."}, "known_errors": ["This sort missed our check against the temperatures at which chlorosilanes and TiCl₄ begin to etch fluoride powders, which tests only an order. Over 17 cases, the energy of an atom's whole removal from one flat face in r²SCAN+rVV10 put 28 of 38 like pairs (74%) in the measured order, where the mark was 75% and chance gives 50%. Those cases rest on seven slabs, and no other ligand or sort of surface was tested.", "A search with twice the effort and another seed led DFT to a form of one of the changed surfaces over 0.1 eV lower in 11 of 46 repeated cases (by up to 1.33 eV). Those repeats were made without any deeper search. On halides, slabs with 1.5 to 2.1 times the atoms changed 12 cases' energies by 0.076 eV on average (2.1% of their mean size), and by at most 0.22. VASP, on the same structures and where it found the same total moments, changed 26 cases' energies by 0.035 eV on average (1.3% of their mean size), and by at most 0.18. A finer k-mesh changed 24 cases' energies by 0.007 eV on average (0.2% of their mean size), and by at most 0.08.", "With two or more ligands on the atom, one search alone can miss a far lower form. ", "Molecules and crystals passed our check of the changes between like cases, against measured or tabulated enthalpies, which include the vibrations that these energies lack. r²SCAN+rVV10's mean errors, with their shares of the enthalpies' mean size, were 0.17 eV (5%) for 19 sublimations of halides, 0.10 eV (9%) for 13 gaseous dimers and adducts, 0.31 eV (33%) for 9 gas reactions that each exchange two to four F for Cl (half of it from InF₃ alone) and 0.33 eV (35%) for 4 reactions that form gaseous acetylacetonates. In the first two groups its values mostly lie above the enthalpies. On r²SCAN+rVV10's structures the four shares were 4, 8, 50 and 52% in HSE06-D3(BJ); 11, 10, 39 and 46% in rev-vdW-DF2; 43, 42, 41 and 53% in RPBE; 4, 5, 35 and 24% in ωB97M-V.", "Energies are electronic ones, extrapolated to no smearing, with no zero-point, thermal or entropy terms and no spin–orbit coupling. They hold for this slab and coverage, and the slab's size wasn't varied for this case.", "These are differences between minima. No barrier was calculated, nor any decomposition of the ligands, and each gas is the one written molecule, though some would condense or form larger ones."], "values": [{"quantity": "energy to take up the last ligand from its acid", "definition": "[the surface with 1 C₂H₅ on its Zr atom and 1 F fewer] + C₂H₆ → [the surface with 2 C₂H₅ on its Zr atom and 2 F fewer] + HF", "eV": {"r²SCAN+rVV10": 2.77, "HSE06-D3(BJ)": 2.68, "rev-vdW-DF2": 2.76, "RPBE": 3.33, "ωB97M-V": 2.71}, "agreement": "The 4 methods with dispersion agree on the sign, and span 0.09 eV, or 3% of r²SCAN+rVV10's value. RPBE, without dispersion, has the same sign as r²SCAN+rVV10."}, {"quantity": "energy for the atom to leave with its ligands", "definition": "[the surface with 2 C₂H₅ on its Zr atom and 2 F fewer] → [the surface without its Zr atom and 4 F] + ZrF₂(C₂H₅)₂", "eV": {"r²SCAN+rVV10": 3.53, "HSE06-D3(BJ)": 3.2, "rev-vdW-DF2": 2.56, "RPBE": -0.16, "ωB97M-V": 3.61}, "agreement": "The 4 methods with dispersion agree on the sign, and span 1.05 eV, or 30% of r²SCAN+rVV10's value. RPBE, without dispersion, has the opposite sign to r²SCAN+rVV10."}, {"quantity": "energy for the atom to leave as its plain halide", "definition": "[the starting surface] → [the surface without its Zr atom and 4 F] + ZrF₄", "eV": {"r²SCAN+rVV10": 3.45, "HSE06-D3(BJ)": 3.1, "rev-vdW-DF2": 2.56, "RPBE": 0.65, "ωB97M-V": 3.49}, "agreement": "The 4 methods with dispersion agree on the sign, and span 0.93 eV, or 27% of r²SCAN+rVV10's value. RPBE, without dispersion, has the same sign as r²SCAN+rVV10."}, {"quantity": "energy of the whole removal from this site", "definition": "[the starting surface] + 2 C₂H₆ → [the surface without its Zr atom and 4 F] + ZrF₂(C₂H₅)₂ + 2 HF", "eV": {"r²SCAN+rVV10": 8.42, "HSE06-D3(BJ)": 7.89, "rev-vdW-DF2": 7.46, "RPBE": 5.74, "ωB97M-V": 8.42}, "agreement": "The 4 methods with dispersion agree on the sign, and span 0.96 eV, or 11% of r²SCAN+rVV10's value. RPBE, without dispersion, has the same sign as r²SCAN+rVV10."}, {"quantity": "energy of the whole removal from the bulk crystal", "definition": "[one Zr atom's share of the bulk crystal] + 2 C₂H₆ → ZrF₂(C₂H₅)₂ + 2 HF", "eV": {"r²SCAN+rVV10": 7.56, "HSE06-D3(BJ)": 7.08, "rev-vdW-DF2": 6.79, "RPBE": 5.47, "ωB97M-V": 7.55}, "agreement": "The 4 methods with dispersion agree on the sign, and span 0.77 eV, or 10% of r²SCAN+rVV10's value. RPBE, without dispersion, has the same sign as r²SCAN+rVV10."}, {"quantity": "energy to take up the last ligand from another reagent", "definition": "[the surface with 1 C₂H₅ on its Zr atom and 1 F fewer] + Zn(C₂H₅)₂ → [the surface with 2 C₂H₅ on its Zr atom and 2 F fewer] + ZnF(C₂H₅)", "eV": {"r²SCAN+rVV10": 1.45, "HSE06-D3(BJ)": 1.46, "rev-vdW-DF2": 1.49, "RPBE": 2.05, "ωB97M-V": 1.45}, "agreement": "The 4 methods with dispersion agree on the sign, and span 0.04 eV, or 3% of r²SCAN+rVV10's value. RPBE, without dispersion, has the same sign as r²SCAN+rVV10."}, {"quantity": "energy of the whole removal from this site by that reagent", "definition": "[the starting surface] + 2 Zn(C₂H₅)₂ → [the surface without its Zr atom and 4 F] + ZrF₂(C₂H₅)₂ + 2 ZnF(C₂H₅)", "eV": {"r²SCAN+rVV10": 5.78, "HSE06-D3(BJ)": 5.45, "rev-vdW-DF2": 4.93, "RPBE": 3.18, "ωB97M-V": 5.89}, "agreement": "The 4 methods with dispersion agree on the sign, and span 0.96 eV, or 17% of r²SCAN+rVV10's value. RPBE, without dispersion, has the same sign as r²SCAN+rVV10."}], "notes": ["In the search for the surface with 1 C₂H₅ on its Zr atom and 1 F fewer, the learned potential met a form 1.11 eV below its own lowest, in which a ligand broke up or bonded to another atom than a metal's, and which DFT didn't calculate. That potential is unreliable where electrons pass to such a metal: it put a hydride on ZrF₄ 2.2 eV lower with its H moved to an F, which in r²SCAN+rVV10 is 2.7 eV higher.", "In the search for the surface with 2 C₂H₅ on its Zr atom and 2 F fewer, the learned potential met a form 2.69 eV below its own lowest, in which a ligand broke up or bonded to another atom than a metal's, and which DFT didn't calculate. That potential is unreliable where electrons pass to such a metal: it put a hydride on ZrF₄ 2.2 eV lower with its H moved to an F, which in r²SCAN+rVV10 is 2.7 eV higher.", "With 2 C₂H₅, a form with a ligand on a neighbouring atom may lie lower."], "states": {"about": "All of these are r²SCAN+rVV10's, unless a key names another method. An atom's number is its place in the cell, and a bonded neighbour is any atom within about 1.3 times the sum of the covalent radii. A slab's gap and edges are those of the whole thin slab at its k-points, surface states and underside included, so they aren't the material's own. Where a molecule has no bound empty level, its LUMO is a state of its box. The dipole is the whole cell's, and is positive where its positive end is on top. Numbers differ from state to state. Positions are those of the reacting atom, its ligands and their bonded neighbours, or of the atoms around a vacancy, with the vacuum along +z.", "each": [{"state": "the starting surface", "formula": "Zr₃₂F₁₂₈", "bonded_neighbours_Å": {"Zr25": "F143 1.87, F133 2.02, F110 2.03, F119 2.04, F124 2.05, F116 2.12"}, "bonds_that_tie_it_to_the_surface_Å": {"Zr25": [2.02, 2.03, 2.04, 2.05, 2.12]}, "bader_charges_e": {"Zr25": 2.88}, "gap_eV": {"r²SCAN+rVV10": 5.56, "HSE06-D3(BJ)": 7.06}, "band_edges_from_the_vacuum_eV": {"r²SCAN+rVV10": {"highest_filled": -10.82, "lowest_empty": -5.26}, "HSE06-D3(BJ)": {"highest_filled": -11.98, "lowest_empty": -4.92}}, "dipole_e_Å": 0.01, "positions_Å": "Zr25 15.18 11.83 17.91; F110 17.09 11.22 18.23; F116 15.98 12.85 16.23; F119 13.26 11.81 17.20; F124 15.23 10.32 16.52; F133 14.82 13.74 18.44; F143 14.66 11.03 19.52"}, {"state": "the surface with 1 C₂H₅ on its Zr atom and 1 F fewer", "formula": "Zr₃₂C₂H₅F₁₂₇", "other_starts_relaxed_by_dft_lie_higher_by_eV": [0.17, 0.24, 0.65], "bonded_neighbours_Å": {"Zr25": "F119 2.03, F110 2.05, F133 2.07, F124 2.11, F116 2.12, C160 2.17, C161 2.60, H164 2.21"}, "bonds_that_tie_it_to_the_surface_Å": {"Zr25": [2.03, 2.05, 2.07, 2.11, 2.12]}, "ligands'_bonds_to_metal_atoms_Å": ["C₂H₅: C160–Zr25 2.17, C161–Zr25 2.60, H164–Zr25 2.21"], "rise_from_its_starting_place_Å": 0.01, "bader_charges_e": {"Zr25": 2.65, "C160": -0.4, "sum over the ligands": -0.32}, "gap_eV": {"r²SCAN+rVV10": 2.4, "HSE06-D3(BJ)": 3.4}, "dipole_e_Å": 0.35}, {"state": "the surface with 2 C₂H₅ on its Zr atom and 2 F fewer", "formula": "Zr₃₂C₄H₁₀F₁₂₆", "other_starts_relaxed_by_dft_lie_higher_by_eV": [0.32, 0.36, 0.41, 0.56], "bonded_neighbours_Å": {"Zr25": "F118 2.10, F141 2.13, F115 2.23, F143 2.25, F123 2.28, C159 2.20, C166 2.27, C160 2.72, H163 2.36"}, "bonds_that_tie_it_to_the_surface_Å": {"Zr25": [2.1, 2.13, 2.23, 2.25, 2.28]}, "ligands'_bonds_to_metal_atoms_Å": ["C₂H₅: C159–Zr25 2.20, C160–Zr25 2.72", "C₂H₅: C166–Zr25 2.27"], "rise_from_its_starting_place_Å": 0.17, "bader_charges_e": {"Zr25": 2.5, "C159": -0.37, "C166": -0.35, "sum over the ligands": -0.84}, "gap_eV": {"r²SCAN+rVV10": 1.79, "HSE06-D3(BJ)": 2.76}, "band_edges_from_the_vacuum_eV": {"r²SCAN+rVV10": {"highest_filled": -6.58, "lowest_empty": -4.79}, "HSE06-D3(BJ)": {"highest_filled": -7.2, "lowest_empty": -4.44}}, "dipole_e_Å": 0.4, "positions_Å": "Zr25 15.17 11.87 18.07; F115 15.99 12.94 16.29; F118 13.24 11.65 17.29; F123 15.31 10.38 16.37; F141 17.16 11.10 18.06; F143 14.04 13.80 18.31; C159 15.75 12.43 20.12; C160 16.72 13.49 19.61; H161 16.24 11.68 20.73; H162 14.91 12.85 20.67; H163 16.68 13.65 18.50; H164 17.76 13.23 19.79; H165 16.52 14.49 20.01; C166 14.77 9.87 19.07; C167 15.96 8.95 19.33; H168 14.05 9.35 18.44; H169 14.26 10.08 20.01; H170 16.42 8.63 18.38; H171 15.70 8.00 19.81; H172 16.71 9.41 19.97"}, {"state": "C₂H₆", "formula": "C₂H₆", "bonded_neighbours_Å": {"H1": "C2 1.09"}, "bader_charges_e": {"H1": -0.02, "C2": 0.06}}, {"state": "HF", "formula": "HF", "bonded_neighbours_Å": {"H1": "F2 0.92"}, "bader_charges_e": {"H1": 0.72, "F2": -0.72}}, {"state": "the surface without its Zr atom and 4 F", "formula": "Zr₃₁F₁₂₄", "other_starts_relaxed_by_dft_lie_higher_by_eV": [0.0, 0.06, 0.11, 0.2], "bonded_neighbours_Å": {"F121": "Zr27 1.91", "F129": "Zr24 1.89", "F109": "Zr21 1.89", "Zr24": "F139 1.89, F129 1.89, F114 2.02, F115 2.12, F140 2.15, F120 2.17", "Zr21": "F109 1.89, F137 1.89, F138 2.05, F110 2.08, F112 2.13, F124 2.15", "Zr23": "F144 1.86, F111 2.04, F113 2.07, F116 2.07, F132 2.08, F123 2.09", "Zr26": "F89 2.03, F69 2.04, F120 2.05, F91 2.05, F67 2.09, F131 2.10, F128 2.11", "F116": "Zr23 2.07, Zr7 2.21"}, "gap_eV": {"r²SCAN+rVV10": 5.34, "HSE06-D3(BJ)": 6.87}, "dipole_e_Å": -0.05, "positions_Å": "Zr21 18.72 9.60 18.00; Zr23 11.12 11.19 16.97; Zr24 13.94 15.61 17.89; Zr26 16.74 14.57 15.05; F109 17.22 10.01 19.06; F116 12.07 10.85 15.17; F121 15.20 10.43 16.27; F129 13.27 13.93 18.42"}, {"state": "ZrF₂(C₂H₅)₂", "formula": "ZrC₄H₁₀F₂", "other_starts_relaxed_by_dft_lie_higher_by_eV": [0.01], "bonded_neighbours_Å": {"Zr1": "F2 1.91, F3 1.91, C4 2.21, C11 2.22, C5 2.73, C12 2.89"}, "bader_charges_e": {"Zr1": 2.42, "F2": -0.71, "F3": -0.71, "C4": -0.44, "C11": -0.44}, "homo_lumo_gap_eV": {"r²SCAN+rVV10": 4.39, "HSE06-D3(BJ)": 5.4}, "positions_Å": "Zr1 8.01 10.14 8.03; F2 7.11 11.75 8.52; F3 7.89 9.77 6.16; C4 10.10 10.39 8.71; C5 9.66 10.47 10.18; H6 10.66 11.27 8.40; H7 10.70 9.50 8.51; H8 9.57 11.50 10.52; H9 10.33 9.94 10.87; H10 8.67 10.00 10.38; C11 7.13 8.31 8.94; C12 8.34 7.37 8.82; H13 6.75 8.36 9.96; H14 6.31 7.97 8.30; H15 9.08 7.56 9.60; H16 8.06 6.32 8.89; H17 8.86 7.47 7.86"}, {"state": "ZrF₄", "formula": "ZrF₄", "bonded_neighbours_Å": {"Zr1": "F5 1.90, F3 1.90, F2 1.90, F4 1.90"}, "bader_charges_e": {"Zr1": 2.75, "F5": -0.69}}, {"state": "Zn(C₂H₅)₂", "formula": "ZnC₄H₁₀", "bonded_neighbours_Å": {"Zn1": "C2 1.93, C9 1.93"}, "bader_charges_e": {"Zn1": 0.78, "C9": -0.31}}, {"state": "ZnF(C₂H₅)", "formula": "ZnC₂H₅F", "bonded_neighbours_Å": {"Zn1": "F2 1.74, C3 1.90"}, "bader_charges_e": {"Zn1": 0.99, "F2": -0.72, "C3": -0.27}}]}, "run_times": ["r²SCAN+rVV10 relaxation in our DFT code, with the learned potential PET-MAD choosing the steps, 20 runs (155 to 172 atoms): 52 to 699 s each on 16 vCPUs (AMD EPYC, Intel Xeon).", "r²SCAN+rVV10 single point in our DFT code, with a search for lower electronic states, 20 runs (155 to 172 atoms): 105 to 463 s each on 16 vCPUs (AMD EPYC, Intel Xeon).", "search for low forms with the learned potential PET-MAD and D3(BJ), 5 runs (155 to 172 atoms): 2,360 to 4,267 s each on 16 vCPUs (AMD EPYC, Intel Xeon).", "search for low forms with the learned potential PET-MAD and D3(BJ), 3 runs (155 to 160 atoms): 2,904 to 3,748 s each on 32 vCPUs (AMD EPYC).", "rev-vdW-DF2 single point in our DFT code, with a search for lower electronic states, 5 runs (155 to 172 atoms): 51 to 267 s each on 16 vCPUs (AMD EPYC, AMD EPYC 9755, Intel Xeon).", "RPBE single point in our DFT code, with a search for lower electronic states, 5 runs (155 to 172 atoms): 42 to 202 s each on 16 vCPUs (AMD EPYC, Intel Xeon).", "HSE06-D3(BJ) single point in our DFT code, with a search for lower electronic states, 2 runs (155 to 160 atoms): 21 to 23 s each on one H200.", "ωB97M-V single point in our DFT code, with a search for lower electronic states (160 atoms): 59 s on one H200.", "HSE06-D3(BJ) single point in our DFT code, with a search for lower electronic states, 2 runs (166 to 172 atoms): 979 to 1,067 s each on 16 vCPUs (AMD EPYC, Intel Xeon).", "a run of our DFT code that needed more memory (166 atoms): 2,510 s on 16 vCPUs (Intel Xeon).", "ωB97M-V single point in our DFT code, with a search for lower electronic states (166 atoms): 3,983 s on 32 vCPUs (AMD EPYC 9755).", "ωB97M-V single point in our DFT code, with a search for lower electronic states (172 atoms): 9,359 s on 16 vCPUs (Intel Xeon).", "search for a molecule's low forms with the learned potential OrbMol-v2, 6 runs (2 to 17 atoms): 11 to 90 s each on 8 vCPUs (AMD EPYC, Intel Xeon).", "r²SCAN+rVV10 relaxation of a molecule in our DFT code, with the learned potential OrbMol-v2 choosing the steps, 7 runs (2 to 17 atoms): 12 to 201 s each on 16 vCPUs (AMD EPYC, Intel Xeon).", "r²SCAN+rVV10 single point of a molecule in our DFT code, with a search for lower electronic states, 7 runs (2 to 17 atoms): 32 to 139 s each on 8 vCPUs (AMD EPYC, Intel Xeon).", "rev-vdW-DF2 single point of a molecule in our DFT code, with a search for lower electronic states, 6 runs (2 to 17 atoms): 18 to 72 s each on 8 vCPUs (AMD EPYC, Intel Xeon).", "RPBE single point of a molecule in our DFT code, with a search for lower electronic states, 6 runs (2 to 17 atoms): 9 to 41 s each on 8 vCPUs (AMD EPYC, Intel Xeon).", "HSE06-D3(BJ) single point of a molecule in our DFT code, with a search for lower electronic states, 2 runs (2 to 8 atoms): 19 to 24 s each on 8 vCPUs (AMD EPYC).", "ωB97M-V single point of a molecule in our DFT code, with a search for lower electronic states, 2 runs (2 to 8 atoms): 65 to 66 s each on 8 vCPUs (AMD EPYC).", "HSE06-D3(BJ) single point in our DFT code, with a search for lower electronic states (155 atoms): 22 s on one H100.", "ωB97M-V single point in our DFT code, with a search for lower electronic states, 2 runs (155 atoms): 62 to 63 s each on one H100.", "HSE06-D3(BJ) single point of a molecule in our DFT code, with a search for lower electronic states (17 atoms): 41 s on 16 vCPUs (AMD EPYC).", "ωB97M-V single point of a molecule in our DFT code, with a search for lower electronic states (17 atoms): 237 s on 16 vCPUs (Intel Xeon).", "HSE06-D3(BJ) single point of a molecule in our DFT code, with a search for lower electronic states, 3 runs (5 to 15 atoms): 10 to 13 s each on one H200.", "ωB97M-V single point of a molecule in our DFT code, with a search for lower electronic states, 3 runs (5 to 15 atoms): 14 to 20 s each on one H200.", "r²SCAN+rVV10 single point of the bulk crystal in our DFT code, with a search for lower electronic states (30 atoms): 18 s on 16 vCPUs (AMD EPYC).", "rev-vdW-DF2 single point of the bulk crystal in our DFT code, with a search for lower electronic states (30 atoms): 11 s on 16 vCPUs (AMD EPYC).", "RPBE single point of the bulk crystal in our DFT code, with a search for lower electronic states (30 atoms): 10 s on 16 vCPUs (AMD EPYC).", "HSE06-D3(BJ) single point of the bulk crystal in our DFT code, with a search for lower electronic states (30 atoms): 23 s on one H200.", "ωB97M-V single point of the bulk crystal in our DFT code, with a search for lower electronic states (30 atoms): 36 s on one H200."]}